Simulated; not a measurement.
{"formula": "Sr2Mg6IrPt", "space_group": "Fm-3m", "property": "plasma frequency and Fermi velocity", "method": {"name": "r²SCAN", "program": "The DFT code and BoltzTraP2 26.3.1", "known_error": "In our tests on 28 metals, its plasma frequencies missed the measured ones by 13% in the median and were mostly too high, most of all in the magnets Fe and FeSn, at 1.7 and 2.6 times the measured."}, "notes": ["BoltzTraP2 interpolated the bands from 3654 irreducible k-points. The sums over the Fermi surface are at 300 K, without spin–orbit coupling. The plasma frequency is Drude's, unscreened. All electrons are taken to have one mean free path λ, which isn't calculated. Correlations that make electrons heavier are left out."], "structure": {"cell": {"a": 10.154}, "sites": [["Sr", "8c", 0.25, 0.25, 0.25], ["Mg", "24e", 0.2489, 0, 0], ["Ir", "4a", 0, 0, 0], ["Pt", "4b", 0.5, 0.5, 0.5]], "relaxed_in": "r²SCAN", "starting_structure": "a calculated one from the Alexandria database"}, "values": {"plasma_frequency_eV": 3.75, "rms_fermi_velocity_1e5_m_per_s": 6.24, "resistivity_times_mean_free_path_1e-16_ohm_m2": 25.0}, "ground_state": {"method": "r²SCAN", "program": "dft", "energy_above_hull_meV_per_atom": 70, "magnetic_order": "none"}, "notes_on_the_results": {"notes": ["On their own k-mesh, these sums have 0.36 states per eV and atom at the Fermi level."]}, "run_times": {"this_property": ["r²SCAN single point with band energies, 2 runs (10 atoms, 6×6×6 k-mesh): 9 s (bands at 20 k-points) and 10 s (bands at 35 k-points) on 4 vCPUs (AMD EPYC).", "r²SCAN single point with band energies, 12 runs (10 atoms, 6×6×6 k-mesh): from 4 s (bands at 84 k-points) to 44 s (bands at 1,330 k-points) on 16 vCPUs, summing to 3.7 min.", "BoltzTraP2, band interpolation and Boltzmann transport, 6 runs (10 atoms, 5 bands): from 8 s (20 irreducible k-points) to 25 s (1,330 irreducible k-points) on 4 vCPUs (AMD EPYC), summing to 71 s.", "BoltzTraP2, band interpolation and Boltzmann transport (10 atoms, 5 bands, 3,654 irreducible k-points): 2.1 min on 32 vCPUs (AMD EPYC).", "Together these used 2.2 vCPU-hours."]}}